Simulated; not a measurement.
{"formula": "FePd4Cu3", "space_group": "C2/m", "property": "Bader charges", "method": {"name": "r²SCAN, with Bader's analysis of the density", "program": "our DFT code", "known_error": "In our tests on over 100 crystals, our DFT code's and VASP's mean charges of an element differed by 0.01 e in the median, and by about 0.3 e at most, in perchlorates, where our DFT code's match a calculation with all the electrons."}, "notes": ["Sites are numbered by element in the order of the structure's list, and are given only where an element's atoms differ by 0.05 e or more.", "A Bader charge is not an oxidation state: in a salt it's usually smaller, and in an alloy it also counts how the atoms share the space.", "Our own script averages the atoms' charges, and gives any maximum of the density on a bond between two like atoms of a non-metal or metalloid to those atoms.", "Electrons between the atoms, as in an electride, count as an atom's unless the density has a maximum there.", "The remaining notes are on the crystal's structure and ground state.", "r²SCAN puts the magnetic metals Cr, Fe and Co too low in energy beside many of their compounds, so one that has been made can seem unstable, most of all where that element is among its competing phases.", "r²SCAN can give a metal moments that are too large, or that the real one lacks, and can choose the wrong order."], "structure": {"cell": {"a": 17.411, "b": 2.717, "c": 4.748, "beta": 105.28}, "sites": [["Fe", "2a", 0, 0, 0], ["Pd", "4i", 0.1239, 0, 0.7955], ["Pd", "4i", 0.3757, 0, 0.7032], ["Cu", "2d", 0, 0.5, 0.5], ["Cu", "4i", 0.25, 0, 0.2479]], "relaxed_in": "r²SCAN", "starting_structure": "a calculated one from the Alexandria database"}, "values": {"mean_charges_e": {"Fe": 0.67, "Pd": -0.29, "Cu": 0.16}, "charges_of_unlike_sites_e": {"Cu1": 0.11, "Cu2": 0.19}, "mean_basin_volumes_Å3": {"Fe": 11.1, "Pd": 15.4, "Cu": 11.8}}, "ground_state": {"method": "r²SCAN", "program": "our DFT code", "energy_above_hull_meV_per_atom": 96, "magnetic_order": "ferromagnetic"}, "notes_on_the_results": {"notes": ["The remaining notes are on the crystal's structure and ground state.", "The crystal lies 96 meV per atom above another structure of this formula, one from Alexandria in space group P4/mmm."]}, "run_times": {"this_property": ["Our DFT code, r²SCAN single point with Bader charges (8 atoms, 900 k-points, spin-polarised): 72 s on 16 vCPUs (Intel Xeon)."]}}